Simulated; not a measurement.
{"formula": "SrCr(PO4)2", "space_group": "P-1", "property": "refractive index and optical absorption", "method": {"name": "r²SCAN+U by independent particles, moved to HSE06's gap, without excitons, local fields, phonons or spin–orbit coupling", "program": "dft", "known_error": "We have no test on magnets, and in our tests on 54 other crystals with direct gaps over 1.2 eV, it missed the refractive index measured below the gap by 3% on average."}, "notes": ["HSE06 can hold up moments and open a false gap in a compound that is really a metal, as many with one d electron or a mixed valence are.", "The onsets share the error of HSE06's gap. In our tests on 44 magnetic insulators of 3d metals, HSE06 missed the measured gap, mostly an edge of absorption, by 0.7 eV on average, and was usually too wide.", "Coordinates of k are in the reciprocal axes of the conventional cell.", "The remaining notes are on the crystal's structure and ground state.", "r²SCAN+U can choose the wrong magnetic order, or give one to a crystal that really has none."], "caution": "Some of these results are doubtful; see the notes after them.", "structure": {"cell": {"a": 5.379, "b": 6.861, "c": 9.007, "alpha": 107.97, "beta": 99.97, "gamma": 99.24}, "sites": [["Sr", "2i", 0.2836, 0.2519, 0.0391], ["Cr", "2i", 0.3554, 0.6526, 0.4291], ["P", "2i", 0.1337, 0.4576, 0.6927], ["P", "2i", 0.3885, 0.9603, 0.2425], ["O", "2i", 0.0424, 0.7559, 0.4233], ["O", "2i", 0.084, 0.4115, 0.3085], ["O", "2i", 0.127, 0.9376, 0.1392], ["O", "2i", 0.2518, 0.4845, 0.8638], ["O", "2i", 0.4141, 0.7441, 0.2668], ["O", "2i", 0.358, 0.5235, 0.6138], ["O", "2i", 0.398, -0.0274, 0.8316], ["O", "2i", 0.4215, 0.1249, 0.4124]], "relaxed_in": "r²SCAN+U (U = 1 eV on Cr)", "starting_structure": "a calculated one from the Materials Project"}, "values": {"refractive_index_at_long_wavelengths": 1.94, "electronic_permittivity": 3.75, "refractive_index_at_589_nm": 2.07, "refractive_index_at_589_nm_by_polarisation": {"at 29° from a": 1.82, "at 14° from c": 2.07, "at 34° from b": 2.31}, "birefringence_at_long_wavelengths": 0.271, "birefringence_at_589_nm": 0.493, "abbe_number": null, "onset_of_direct_absorption_at_1_per_μm_eV": 1.83, "onset_above_band_gap_eV": 0.05, "onset_of_direct_absorption_at_10_per_μm_eV": 2.52, "direct_absorption_at_589_nm_per_μm": 5.1, "efficiency_of_an_ideal_solar_cell_0.5_μm_thick_by_direct_absorption_percent": 25.7}, "ground_state": {"method": "r²SCAN+U", "program": "dft", "energy_above_hull_meV_per_atom": 113, "magnetic_order": "ferromagnetic", "kind_of_order_is_decided_in_this_method": false}, "notes_on_the_results": {"notes": ["Every transition is moved up by 1.21 eV, which makes the least direct gap 1.79 eV, as in HSE06. That is also its band gap, to within 0.02 eV.", "The transition across r²SCAN+U's least direct gap, at a point near k = (0.03, −0.32, 0.45), is forbidden or nearly so: its Kane energy 2|p|²/m is under 0.01 eV. No transition at that point up to 3.0 eV higher has a mean Kane energy of 1 eV.", "Some polarisation reaches 1 per μm at 1.81 eV, and at 2.00 eV all of them do, a spread of 0.19 eV. The first polarisation lies at 38° from a and the last at 16° from b, 53° apart.", "Up to 9 eV, the mean ε₂, smoothed by 0.1 eV, has peaks of 2.5 at 2.8 eV, 1.6 at 5.0 eV, 2.3 at 6.2 eV and 1.3 at 8.3 eV.", "Light of 589 nm lies above the direct gap, so the index there is the real part of a complex one, which we haven't tested and which can change fast with the wavelength. The mean index doesn't rise from 656 nm to 486, where it is 2.28 and 2.20, so it has no Abbe number.", "Sunlight (AM1.5G) offers 20.1 mA/cm² above the band gap of 1.78 eV, of which a film 500 nm thick on a mirror, with no reflection at its front, absorbs 18.8. With only the radiative loss of a perfect absorber with that gap, a film's efficiency would be 25.7%. That is as uncertain as the absorption near the edge.", "The shift exceeds the gap that it corrects, so the strength of the absorption near the edge is uncertain. Where that absorption is strong, the index is uncertain too, even at long wavelengths. In a magnet one shift for all transitions is crude, and those within an ion's own shell, which colour many such crystals, are missing.", "The remaining notes are on the crystal's structure and ground state.", "The crystal's relaxation moved far from the starting structure.", "Another structure of this formula, one from OQMD in space group C2/m, lies 103 meV per atom below the crystal.", "The magnetic order is undecided, since the lowest states are too close to rank with confidence.", "The gap depends on the order: in r²SCAN+U and on the same k-points, another state, with opposed spins and no net moment, has a gap that is 0.05 eV wider.", "In our tests on oxides of tetravalent or pentavalent Cr, so narrow a gap in r²SCAN with a U was typically a quarter of HSE06's. So it may be several times too narrow, though the only one that we could set against measurement was too wide."]}, "run_times": {"this_property": ["HSE06 single point with band energies (24 atoms, 30 k-points, bands at 7 k-points, spin-polarised): 53 s on 16 vCPUs (AMD EPYC).", "r²SCAN+U single point with independent-particle optics (24 atoms, 144 k-points, 172 bands, k·p interpolation between the k-points, spin-polarised): 1.7 min on 16 vCPUs (AMD EPYC).", "r²SCAN+U single point with independent-particle optics (24 atoms, 144 k-points, 1 k-point for the optics, 51 empty bands, spin-polarised): 74 s on 16 vCPUs (AMD EPYC).", "Together these used 62 vCPU-minutes."]}}